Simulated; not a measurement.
{"formula": "Ba3Mg2Sb4", "space_group": "C2/m", "property": "Seebeck coefficient against doping and temperature", "of": {"carriers": "holes"}, "method": {"name": "Boltzmann equation at a constant relaxation time, on r²SCAN's bands with spin–orbit coupling and without rVV10", "program": "The DFT code and BoltzTraP2 26.3.1", "known_error": "In our tests on six undoped semimetals at 300 K, it had the wrong sign in four, and missed the measured coefficients by 9 to 177 μV/K. In later tests with the DFT code on ScAs and WSi₂, whose bands overlap by over 1 eV, it had the right signs, and missed their small coefficients by up to 7 μV/K. In our tests on 18 doped crystals with gaps under 1 eV in r²SCAN, it missed 76 measured coefficients by 24 μV/K in the median, and nine in ten by under 100. Our checks add no k-points between the lines that a note describes, so a value can occasionally be off by several times what they show, above all where many bands cross near an edge, as in a supercell."}, "notes": ["Each mass is that of one parabolic band with as many holes and the same conductivity or Seebeck coefficient. Those are of the holes alone, and count the undoped crystal's own among them.", "While one sign of carrier conducts, the coefficient depends on how the relaxation time changes with energy, and not on its length. The second set of values has scattering in proportion to the density of states, which in doped crystals missed measurements by more, nearly always falling short, and sometimes had the wrong sign. Among undoped semimetals it had the measured sign in CoSi, NbP, NbAs, TaAs and ScAs, but on r²SCAN's bands not in Fe₂VAl.", "Doping only moves the Fermi level in the static crystal's bands, which is crude at 10²¹ per cm³. Phonon drag and polarons are left out, and whether the crystal can be so doped or so heated isn't calculated."], "caution": "Some of these results are doubtful; see the notes after them.", "values": {"net_doping_per_cm3": [1e+18, 1e+19, 1e+20, 1e+21], "seebeck_coefficient_microvolt_per_K": {"300 K": [-15, -10, 34, 13], "600 K": [-21, -18, 11, 30], "900 K": [-27, -25, -4, 45]}, "seebeck_coefficient_with_scattering_by_density_of_states_microvolt_per_K": {"300 K": [-19, -15, 20, -20], "600 K": [-39, -36, -5, -23], "900 K": [-55, -54, -36, -19]}, "seebeck_coefficient_by_axis_microvolt_per_K": {"best conducting": {"300 K": [-32, -28, 12, 12], "600 K": [-62, -60, -32, 29], "900 K": [-76, -74, -58, 47]}, "second": {"300 K": [6, 11, 59, 7], "600 K": [34, 36, 57, 14], "900 K": [40, 41, 55, 16]}, "third": {"300 K": [50, 53, 60, 55], "600 K": [91, 91, 97, 107], "900 K": [151, 152, 157, 147]}}, "conductivity_over_relaxation_time_1e18_per_ohm_m_s": {"300 K": [9.2, 9.1, 9.9, 29], "600 K": [13, 13, 13, 28], "900 K": [17, 17, 16, 27]}, "conductivity_over_relaxation_time_by_axis_1e18_per_ohm_m_s": {"best conducting": {"300 K": [16, 15, 16, 46], "600 K": [23, 23, 21, 45], "900 K": [30, 30, 27, 43]}, "second": {"300 K": [11, 11, 13, 34], "600 K": [15, 16, 17, 32], "900 K": [19, 19, 20, 30]}, "third": {"300 K": [0.74, 0.76, 1.0, 7.0], "600 K": [0.95, 0.97, 1.2, 7.3], "900 K": [1.2, 1.3, 1.5, 7.8]}}, "undoped_seebeck_coefficient_microvolt_per_K": {"300 K": -15, "600 K": -21, "900 K": -27}, "undoped_seebeck_coefficient_with_scattering_by_density_of_states_microvolt_per_K": {"300 K": -20, "600 K": -39, "900 K": -56}, "undoped_seebeck_coefficient_by_axis_microvolt_per_K": {"best conducting": {"300 K": -33, "600 K": -63, "900 K": -76}, "second": {"300 K": 6, "600 K": 34, "900 K": 39}, "third": {"300 K": 50, "600 K": 90, "900 K": 151}}, "undoped_conductivity_over_relaxation_time_1e18_per_ohm_m_s": {"300 K": 9.2, "600 K": 13, "900 K": 17}, "undoped_conductivity_over_relaxation_time_by_axis_1e18_per_ohm_m_s": {"best conducting": {"300 K": 16, "600 K": 23, "900 K": 30}, "second": {"300 K": 11, "600 K": 15, "900 K": 19}, "third": {"300 K": 0.74, "600 K": 0.95, "900 K": 1.2}}, "undoped_carriers_of_each_sign_per_cm3": {"300 K": 5.3e+19, "600 K": 1e+20, "900 K": 1.5e+20}, "fermi_level_below_the_valence_band_top_eV": {"300 K": [0.05, 0.05, 0.08, 0.37], "600 K": [0.04, 0.05, 0.08, 0.35], "900 K": [0.04, 0.04, 0.07, 0.33]}, "conductivity_mass_in_electron_masses": {"300 K": [0.34, 0.34, 0.41, 0.97], "600 K": [0.48, 0.49, 0.52, 1.0], "900 K": [0.6, 0.61, 0.63, 1.1]}, "seebeck_mass_in_electron_masses": {"300 K": [0.77, 0.77, 0.79, 0.44], "600 K": [0.73, 0.73, 0.72, 0.51], "900 K": [0.69, 0.69, 0.67, 0.59]}, "highest_power_factor_over_relaxation_time_1e10_W_per_m_K2_s": {"300 K": 2.6, "600 K": 3.7, "900 K": 5.5}, "doping_at_that_power_factor_per_cm3": {"300 K": 2e+20, "600 K": 4e+20, "900 K": 1e+21}, "seebeck_coefficient_at_that_power_factor_microvolt_per_K": {"300 K": 45, "600 K": 44, "900 K": 46}, "overlap_of_these_bands_eV": 0.07}, "structure": {"cell": {"a": 18.062, "b": 4.847, "c": 7.8, "beta": 112.28}, "sites": [["Ba", "2a", 0, 0, 0], ["Ba", "4i", 0.1403, 0, 0.5727], ["Mg", "4i", 0.3234, 0, 0.024], ["Sb", "4i", 0.2076, 0, 0.1935], ["Sb", "4i", 0.4892, 0, 0.3102]], "relaxed_in": "r²SCAN+rVV10", "starting_structure": "a calculated one from the Open Quantum Materials Database"}, "ground_state": {"method": "r²SCAN+rVV10", "program": "dft", "energy_above_hull_meV_per_atom": 0, "magnetic_order": "none"}, "notes_on_the_results": {"notes": ["The undoped crystal's own electrons and holes change the coefficient by 10 μV/K or more up to 10²⁰ per cm³ at 300 K, up to 10²⁰ at 600 K and up to 10²⁰ at 900 K, and the second set's often at heavier doping and lower temperature too. Those values, of which some even have their sign reversed, hang on the overlap, and on giving electrons and holes the same relaxation time. r²SCAN can close a real gap. HSE06 gives these bands no gap.", "The bands have an overlap of 0.07 eV, against an overlap of 0.12 eV without spin–orbit coupling. A narrow gap or an overlap can change much with the method, and these results with it.", "Within 0.3 eV of their top, the valence bands have maxima at a point near k = (0.64, 0, −0.38) (2 valleys). Here k is in the reciprocal axes of the conventional cell. Valleys with a barrier of under 15 meV between them count as one. Where two bands cross, the interpolation can make the crossing look like a valley.", "The sums count the calculated bands' states within 1.2 eV of the band edges, with BoltzTraP2's limit on the Fermi function's argument (fd._FD_XMAX) set to 60. For the second set, our script finds the mean squared velocity at each energy in bins of 0.005 meV, on up to eight randomly shifted k-meshes.", "BoltzTraP2 interpolated the bands from 1,253 k-points that symmetry leaves distinct, and misses further points near the edges by about 1 meV. The crystal's lattice planes lie up to 8.4 Å apart, so each k-point near a band edge was put on a line of 12 across the zone, at right angles to those planes. As a check, the sums were repeated with lines of half as many, and with a Fourier series that is smoother from one line to the next, and on a coarser mesh of the interpolated bands, each time with other random shifts. That changes the given tables of Seebeck coefficients and conductivities by 3% or less, with a coefficient's size taken as at least 86 μV/K and at most 500.", "If the real crystal has a gap, even HSE06 may leave it too narrow or closed, since the structure was relaxed without one, which can move the bonds that set it.", "The undoped values hang on the overlap, and the coefficient above all on the assumption that electrons and holes have the same relaxation time.", "The values without an axis are for grains of all orientations side by side. In so low a symmetry the axes are the conductivity's principal ones, which are found anew at each doping and temperature. It can conduct under 5% as well along the third as it does at best, so the coefficient there is of little use, and a few carriers of the other sign can set it.", "The highest power factor is sought among the dopings of 10¹⁷ to 10²¹ per cm³ that give the coefficient the carriers' own sign, and leave the Fermi level within 0.5 eV of the overlap. At 300, 600 and 900 K its coefficient is under 100 μV/K in size, so the carriers' own conduction of heat would leave a poor thermoelectric.", "The remaining notes are on the crystal's structure and ground state.", "The ground state's bands, in r²SCAN+rVV10, touch or overlap only slightly, and that functional can close a real gap."]}, "run_times": {"this_property": ["r²SCAN single point, 2 runs (9 atoms): 9 s (36 k-points) and 19 s (135 k-points) on 4 vCPUs (AMD EPYC).", "r²SCAN single point (9 atoms, 300 k-points): 13 s on 16 vCPUs (AMD EPYC).", "r²SCAN single point with band energies, 3 runs (9 atoms, 160 k-points): from 8 s (bands at 52 k-points) to 22 s (bands at 238 k-points) on 16 vCPUs (AMD EPYC), summing to 43 s.", "r²SCAN+SOC single point with band energies, 4 runs (9 atoms, 200 k-points): from 32 s (bands at 40 k-points) to 61 s (bands at 257 k-points) on 16 vCPUs (AMD EPYC), summing to 3.5 min.", "r²SCAN+SOC single point with band energies, 3 runs (9 atoms, 200 k-points): from 99 s (bands at 200 k-points) to 3.1 min (bands at 201 k-points) on 16 vCPUs (Intel Xeon), summing to 6.8 min.", "BoltzTraP2, band interpolation and Boltzmann transport, 4 runs (9 atoms, 7 bands): from 22 s to 55 s (both of those: 1,253 irreducible k-points) on 4 vCPUs (AMD EPYC), summing to 2.8 min.", "BoltzTraP2, band interpolation and search for valleys (9 atoms, 7 bands, 657 irreducible k-points): 17 s on 4 vCPUs (AMD EPYC).", "Together these used 3.2 vCPU-hours."]}}